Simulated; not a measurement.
{"formula": "TlPbFeBr5", "space_group": "C2/c", "property": "electric field gradients and quadrupole couplings", "method": {"name": "r²SCAN+U+rVV10 (U = 2.5 eV on Fe)", "program": "dft", "known_error": "In our tests on 74 crystals, none a known magnet or with a U, 83 quadrupole couplings lay typically 10% from the measured ones, but small ones can be far off, and in four salts with nearly degenerate d orbitals Fe's Mössbauer splittings were mostly 1.6 to 3 times too large."}, "notes": ["The gradients are for atoms at rest. Vzz is the tensor's principal value of largest size. A coupling is the size of eQVzz/h, for the isotope's tabulated quadrupole moment Q (Stone, IAEA, INDC(NDS)-0833, 2021). A site's number counts its element's sites in the structure's order.", "Spin–orbit coupling is left out, which can move the gradients at and beside Tl and Pb. In our tests it moved some heavy elements' by next to nothing, and Bi's in Bi₂Se₃ by over half.", "We haven't compared a gradient at Tl and Pb with measurement, so the known error doesn't cover it.", "The gradients are those of the magnetic state, whose order, uneven filling of the orbitals or slight distortion can give a site a gradient or an asymmetry that the structure's symmetry forbids. Where it makes a site's atoms differ, the largest is given. An NQR line leaves out the hyperfine field of that order, which would split it.", "The remaining notes are on the crystal's structure and ground state.", "In our tests on five chlorides and bromides, the gap in r²SCAN with a U was up to 1.5 eV too narrow.", "With spin–orbit coupling a gap in r²SCAN+U+rVV10 is usually too narrow, so it needn't be nearer the real one than the gap without.", "r²SCAN+U+rVV10 can choose the wrong magnetic order, or give one to a crystal that really has none."], "caution": "The crystal's structure or ground state is in some doubt; see the notes after the results.", "structure": {"cell": {"a": 9.289, "b": 12.932, "c": 10.151, "beta": 113.3}, "sites": [["Tl", "4e", 0, 0.3568, 0.25], ["Pb", "4a", 0, 0, 0], ["Fe", "4e", 0, 0.6802, 0.25], ["Br", "4e", 0, 0.1107, 0.25], ["Br", "8f", 0.1302, 0.2091, 0.6332], ["Br", "8f", 0.1662, 0.4309, 0.9515]], "relaxed_in": "r²SCAN+U+rVV10 (U = 2.5 eV on Fe)", "starting_structure": "a calculated one from the Alexandria database"}, "values": {"sites": {"Tl": {"Vzz_1e21_V_per_m2": 13.9, "asymmetry": 0.28}, "Pb": {"Vzz_1e21_V_per_m2": -18.5, "asymmetry": 0.09}, "Fe": {"Vzz_1e21_V_per_m2": 18.9, "asymmetry": 0.34}, "Br1": {"Vzz_1e21_V_per_m2": -14.6, "asymmetry": 0.45, "Vzz_axis": "at 87° to its shortest bond (to Pb)", "isotope": "79Br", "quadrupole_coupling_size_MHz": 109, "highest_NQR_line_MHz": 56.4}, "Br2": {"Vzz_1e21_V_per_m2": 16.4, "asymmetry": 0.62, "Vzz_axis": "at 14° to its shortest bond (to Fe)", "isotope": "79Br", "quadrupole_coupling_size_MHz": 123, "highest_NQR_line_MHz": 65.2}, "Br3": {"Vzz_1e21_V_per_m2": 15.6, "asymmetry": 0.32, "Vzz_axis": "at 17° to its shortest bond (to Fe)", "isotope": "79Br", "quadrupole_coupling_size_MHz": 117, "highest_NQR_line_MHz": 59.3}}}, "ground_state": {"method": "r²SCAN+U+rVV10", "program": "dft", "energy_above_hull_meV_per_atom": 88, "magnetic_order": "antiferromagnetic"}, "notes_on_the_results": {"notes": ["By Löwdin's projections, Br1's p orbital along the axis of Vzz holds 1.93 electrons, and the two across it 1.74 each on average; Br2's p orbital along the axis of Vzz holds 1.75 electrons, and the two across it 1.87 each on average; Br3's p orbital along the axis of Vzz holds 1.75 electrons, and the two across it 1.87 each on average. These counts move charge from anions to cations, so they compare only between sites with like neighbours, and to about 0.03 electron. In our tests an imbalance of under 0.2 electron followed the gradient poorly.", "The remaining notes are on the crystal's structure and ground state.", "The electrons with a U may settle in several states, and this is the lowest that a search found in this cell."]}, "run_times": {"this_property": ["r²SCAN+U+rVV10 single point with electric field gradients (16 atoms, 84 k-points, spin-polarised): 1.9 min on 16 vCPUs (Intel Xeon).", "r²SCAN+U+rVV10 single point (16 atoms, 84 k-points, spin-polarised): 2.3 min on 16 vCPUs (Intel Xeon).", "Together these used 67 vCPU-minutes."]}}